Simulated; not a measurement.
{"formula": "Y2ZnNiO6", "space_group": "R-3", "property": "effective masses", "method": {"name": "r²SCAN+U without spin–orbit coupling or phonons, as the bare bands' conductivity masses, averaged over each edge's carriers at 300 K", "program": "The DFT code and BoltzTraP2 26.3.1", "known_error": "We have no test on the edges of a gap that may lie between d levels, whose masses depend strongly on the functional and the U."}, "notes": ["A carrier's mass is the harmonic mean over directions.", "The distance to the next band is the least at one k-point, among the states within 0.1 eV of the edge.", "Coordinates of k are in the reciprocal axes of the conventional cell.", "The remaining notes are on the crystal's structure and ground state.", "In a compound of low-spin Fe, Co or Ni without moments, the gap in r²SCAN+U can be too wide as well as too narrow."], "values": {"electron_mass_mₑ": 2.0, "electron_masses_by_direction_mₑ": {"in the ab plane": 2.6, "along c": 1.4}, "electron_density_of_states_mass_mₑ": 5.6, "effective_density_of_conduction_states_at_300_K_per_cm3": 3.3e+20, "conduction_bottom_at": "zone-boundary point k = (0, 0.5, 1)", "distance_to_the_next_conduction_band_eV": 0.68, "hole_mass_mₑ": 1.8, "hole_masses_by_direction_mₑ": {"in the ab plane": 1.9, "along c": 1.6}, "hole_density_of_states_mass_mₑ": 5.6, "effective_density_of_valence_states_at_300_K_per_cm3": 3.4e+20, "valence_top_at": "zone-boundary point k = (0.5, 0, 0.5)", "distance_to_the_next_valence_band_eV": 0.17}, "structure": {"cell": {"a": 5.431, "c": 12.559}, "sites": [["Y", "6c", 0, 0, 0.2576], ["Zn", "3a", 0, 0, 0], ["Ni", "3b", 0, 0, 0.5], ["O", "18f", 0.0225, 0.4219, 0.2505]], "relaxed_in": "r²SCAN+U (U = 2.4 eV on Ni)", "starting_structure": "a calculated one from the Alexandria database"}, "ground_state": {"method": "r²SCAN+U", "program": "dft", "energy_above_hull_meV_per_atom": 63, "magnetic_order": "none"}, "run_times": {"this_property": ["r²SCAN+U single point with band energies (10 atoms, 7×7×7 k-mesh, bands at 90 k-points): 15 s on 4 vCPUs (AMD EPYC).", "r²SCAN+U single point with band energies, 4 runs (10 atoms, 7×7×7 k-mesh): from 9 s (bands at 300 k-points) to 12 s (bands at 320 k-points) on 16 vCPUs (AMD EPYC), summing to 40 s.", "BoltzTraP2, band interpolation and Boltzmann transport (10 atoms, 4 bands, 612 irreducible k-points): 10 s on 4 vCPUs (AMD EPYC).", "Together these used 12 vCPU-minutes."]}}